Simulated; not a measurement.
{"formula": "RbY3F10", "space_group": "Fm-3m", "property": "spin–orbit splittings at the band edges", "method": {"name": "r²SCAN with spin–orbit coupling", "program": "dft", "known_error": "In our tests on 11 semiconductors with no atom heavier than tellurium, r²SCAN's split-off energies were typically 5% under the measured ones (in Carrier and Wei, arXiv:cond-mat/0403409), while its gaps are usually too narrow, and its spin splittings have had only one test against measurement (Sakano et al., arXiv:1205.3005)."}, "notes": ["The bands, and so the gap, were made self-consistent with spin–orbit coupling, with no atom moved.", "The crystal has an inversion, which with time reversal keeps every level twofold, so no band's spins are split.", "The remaining notes are on the crystal's structure and ground state.", "The gap of a halide in r²SCAN is typically 25 to 35% too narrow, by our tests."], "values": {"r²SCAN_gap_without_the_coupling_eV": 7.77, "r²SCAN_gap_with_the_coupling_eV": 7.77, "valence_top_at": "Γ", "conduction_bottom_at": "Γ", "valence_spin_splitting_meV": 0, "valence_spin_splitting_coefficient_α_eV_Å": 0, "conduction_spin_splitting_meV": 0, "conduction_spin_splitting_coefficient_α_eV_Å": 0}, "structure": {"cell": {"a": 11.589}, "sites": [["Rb", "8c", 0.25, 0.25, 0.25], ["Y", "24e", 0.2599, 0, 0], ["F", "32f", 0.3893, 0.3893, 0.3893], ["F", "48h", 0, 0.1655, 0.1655]], "relaxed_in": "r²SCAN", "starting_structure": "a calculated one from the Materials Cloud three-dimensional crystals database, as copied in the data set Massive Atomic Diversity"}, "ground_state": {"method": "r²SCAN", "program": "dft", "energy_above_hull_meV_per_atom": 0, "magnetic_order": "none"}, "notes_on_the_results": {"notes": ["Without the coupling, the valence edge at Γ is a threefold level. With it, the second pair of levels there lies under 1 meV lower than the first, and the third 20 meV lower. The closest fit to one threefold level has a split-off energy of 20 meV. That doesn't count as a value, since without the coupling another level lies only 65 meV beyond it, and may be among those pairs.", "Without the coupling, the conduction edge isn't a threefold level that lies clear of the other bands, so it gets no split-off energy."]}, "run_times": {"this_property": ["r²SCAN+SOC single point with band energies (28 atoms, 3×3×3 k-mesh, with a search for the band edges over many further k-points): 10 s on 16 vCPUs (AMD EPYC)."]}}